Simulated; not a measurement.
{"formula": "K2Cd2Te2Se", "space_group": "C2/m", "property": "orbital make-up of the electronic states", "method": {"name": "r²SCAN+rVV10, with Löwdin's projections of the states", "program": "our DFT code", "known_error": "In our tests on 61 crystals, our DFT code and VASP agreed within 0.05 eV on a centre and 1 point on a share nine times in ten, but another choice of orbitals often changes a share by 10 to 60% of itself, and typically moves a centre by 0.1 eV, or by 0.3 for an early metal's d and 0.7 for a metal's p."}, "notes": ["Our DFT code projects the states on free atoms' orbitals, made orthogonal by Löwdin's method, and our own script averages over energy, so counts and shares are approximate.", "A shell's centre is the mean energy of the middle 80% of its filled states, over all its element's atoms, and its marks are the means around their 10% and 90% points. Its count includes its share of the bonds, so a formally empty shell has one too.", "In our tests against measurement (in arXiv:1505.05245 and arXiv:2007.11150), r²SCAN put the d states of Zn and Cd 1.6 to 3.2 eV too high.", "Energies are from the valence-band top, and states are counted down to −17 eV. A shell may have gaps between its marks, so its centre is a mean and needn't be a level. Weight in a distant band can pull a mark far out, and the centre too.", "The shares of the highest filled and the lowest empty state are means over any states that are degenerate with them. Those within 0.3 eV can differ, since a flatter band nearby can outweigh that state.", "These states are calculated without spin–orbit coupling, which would split Se 4p and Te 5p.", "The remaining notes are on the crystal's structure and ground state.", "The gap in r²SCAN+rVV10 is typically 20 to 30% too narrow, by our tests.", "With spin–orbit coupling a gap in r²SCAN+rVV10 is usually too narrow, so it needn't be nearer the real one than the gap without."], "caution": "Some of these results are doubtful; see the notes after them.", "structure": {"cell": {"a": 14.835, "b": 4.559, "c": 8.277, "beta": 121.91}, "sites": [["K", "4i", 0.4388, 0, 0.6846], ["Cd", "4i", 0.194, 0, 0.0798], ["Te", "4i", 0.1823, 0, 0.7143], ["Se", "2a", 0, 0, 0]], "relaxed_in": "r²SCAN+rVV10", "starting_structure": "a calculated one from the Alexandria database"}, "values": {"filled_shells": {"K 3p": {"electrons_per_atom": 6.0, "centre_eV": -13.52, "lower_mark_eV": -13.6, "upper_mark_eV": -13.4}, "Cd 4d": {"electrons_per_atom": 10.0, "centre_eV": -8.17, "lower_mark_eV": -8.5, "upper_mark_eV": -7.9}, "Te 5s": {"electrons_per_atom": 1.9, "centre_eV": -10.33, "lower_mark_eV": -10.7, "upper_mark_eV": -7.3}, "Te 5p": {"electrons_per_atom": 5.1, "centre_eV": -1.55, "lower_mark_eV": -3.6, "upper_mark_eV": -0.4}, "Se 4p": {"electrons_per_atom": 5.3, "centre_eV": -1.13, "lower_mark_eV": -3.4, "upper_mark_eV": -0.3}}, "shares_within_0.3_eV_of_the_valence_band_top_percent": {"Se 4p": 50, "Te 5p": 45, "Cd 4d": 2, "the rest": 2}, "shares_within_0.3_eV_of_the_conduction_band_bottom_percent": {"Te 5p": 19, "Te 5s": 7, "Se 4p": 1, "the rest": 73}, "shares_of_the_highest_filled_state_percent": {"Te 5p": 51, "Se 4p": 45, "Cd 4d": 3, "the rest": 1}, "shares_of_the_lowest_empty_state_percent": {"Te 5s": 18, "Te 5p": 13, "the rest": 69}}, "ground_state": {"method": "r²SCAN+rVV10", "program": "our DFT code", "energy_above_hull_meV_per_atom": 19, "magnetic_order": "none"}, "notes_on_the_results": {"notes": ["The highest energy at which K 3p holds most of the states is −13.39 eV, and the next band begins 1.60 eV above that.", "The rest of the states lies in shells that aren't named, such as most elements' outer s, or in no orbital, as between the atoms. At the conduction-band bottom it is so large that the named shells are a poor description. Most metals' empty p shells aren't projected on, so their neighbours' counts and shares take in part of that weight."]}, "run_times": {"this_property": ["Our DFT code, r²SCAN+rVV10 single point with density of states (7 atoms, 7×7×7 k-mesh, 14×14×14 k-mesh for the density of states): 79 s on 16 vCPUs (Intel Xeon)."]}}